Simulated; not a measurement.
{"formula": "La3NiGaS7", "space_group": "P6_3", "property": "infrared spectrum", "method": {"name": "r²SCAN, from the harmonic vibrations at Γ and the Born charges, with those charges from Berry phases, and with the electronic permittivity in HSE06", "program": "dft", "known_error": "In our tests of r²SCAN on 200 measured infrared and Raman lines of 41 crystals, half of the frequencies were within 1.6% and nine in ten within 7%, soft ones worst, but no intensity was compared with a measurement; none of those tests was on a magnet."}, "notes": ["In our tests HSE06's electronic permittivity was 5% below the measured one in MnO, and 7 to 25% below PBEsol+U's in four oxides.", "By symmetry, the optical modes are 12E2, seen in Raman spectra alone; 11A + 11E1, seen in both Raman and infrared spectra; and 12B, seen in neither.", "Only a few kinds of bond are examined in naming a mode's motion, so it may also stretch others.", "The lines are at their harmonic, transverse frequencies. Stability away from Γ wasn't calculated. Intensities are areas, averaged over directions and for a mole of the formula as it's written. A relative one has the largest as 100, and is null where symmetry forbids the line. Brackets give the direction of the field that is absorbed. Only the main shares of the kinetic energy are given.", "The remaining notes are on the crystal's structure and ground state.", "r²SCAN can choose the wrong magnetic order, or give one to a crystal that really has none."], "caution": "Some of these results are doubtful; see the notes after them.", "structure": {"cell": {"a": 10.135, "c": 6.134}, "sites": [["La", "6c", 0.146, 0.3736, 0], ["Ni", "2a", 0, 0, 0.3056], ["Ga", "2b", "1/3", "2/3", 0.4215], ["S", "2b", "1/3", "2/3", 0.7862], ["S", "6c", 0.0889, 0.2229, 0.5646], ["S", "6c", 0.0966, 0.5763, 0.2766]], "relaxed_in": "r²SCAN", "starting_structure": "a guess, made by putting other elements into a known structure and scaling its cell"}, "values": {"infrared_active_lines": 22, "strongest_line_cm-1": 256, "its_intensity_km_per_mol": 1090, "total_intensity_km_per_mol": 5528, "highest_polar_longitudinal_frequency_cm-1": 391, "lines": [{"frequency_cm-1": 49, "symmetry": "A (∥ c)", "relative_intensity": 0, "raman_active": true, "kinetic_energy": "La 82%, S 15%"}, {"frequency_cm-1": 72, "symmetry": "E1 (⊥ c)", "relative_intensity": 1, "raman_active": true, "kinetic_energy": "La 86%"}, {"frequency_cm-1": 73, "symmetry": "E2", "relative_intensity": null, "raman_active": true, "kinetic_energy": "La 84%"}, {"frequency_cm-1": 78, "symmetry": "A (∥ c)", "relative_intensity": 5, "raman_active": true, "kinetic_energy": "Ni 54%, S 29%"}, {"frequency_cm-1": 80, "symmetry": "B", "relative_intensity": null, "raman_active": false, "kinetic_energy": "La 84%"}, {"frequency_cm-1": 82, "symmetry": "E2", "relative_intensity": null, "raman_active": true, "kinetic_energy": "La 67%, S 17%, Ga 15%"}, {"frequency_cm-1": 86, "symmetry": "B", "relative_intensity": null, "raman_active": false, "kinetic_energy": "La 72%"}, {"frequency_cm-1": 99, "symmetry": "E1 (⊥ c)", "relative_intensity": 4, "raman_active": true, "kinetic_energy": "La 59%, Ni 17%"}, {"frequency_cm-1": 102, "symmetry": "E2", "relative_intensity": null, "raman_active": true, "kinetic_energy": "La 66%, Ga 24%"}, {"frequency_cm-1": 109, "symmetry": "E1 (⊥ c)", "relative_intensity": 3, "raman_active": true, "kinetic_energy": "S 30%, Ga 27%, Ni 24%"}, {"frequency_cm-1": 120, "symmetry": "E2", "relative_intensity": null, "raman_active": true, "kinetic_energy": "La 41%, S 27%, Ga 25%"}, {"frequency_cm-1": 128, "symmetry": "E1 (⊥ c)", "relative_intensity": 41, "raman_active": true, "kinetic_energy": "La 52%, S 28%"}, {"frequency_cm-1": 135, "symmetry": "E2", "relative_intensity": null, "raman_active": true, "kinetic_energy": "Ni 72%, S 17%"}, {"frequency_cm-1": 135, "symmetry": "B", "relative_intensity": null, "raman_active": false, "kinetic_energy": "La 87%"}, {"frequency_cm-1": 138, "symmetry": "A (∥ c)", "relative_intensity": 18, "raman_active": true, "kinetic_energy": "Ga 35%, S 34%, La 31%"}, {"frequency_cm-1": 151, "symmetry": "B", "relative_intensity": null, "raman_active": false, "kinetic_energy": "Ni 43%, S 24%, Ga 20%"}, {"frequency_cm-1": 159, "symmetry": "A (∥ c)", "relative_intensity": 62, "raman_active": true, "kinetic_energy": "S 46%, Ni 28%, La 26%"}, {"frequency_cm-1": 169, "symmetry": "B", "relative_intensity": null, "raman_active": false, "kinetic_energy": "Ni 27%, La 26%, S 26%"}, {"frequency_cm-1": 169, "symmetry": "E1 (⊥ c)", "relative_intensity": 8, "raman_active": true, "kinetic_energy": "S 86%"}, {"frequency_cm-1": 171, "symmetry": "A (∥ c)", "relative_intensity": 8, "raman_active": true, "kinetic_energy": "La 57%, S 34%"}, {"frequency_cm-1": 173, "symmetry": "E2", "relative_intensity": null, "raman_active": true, "kinetic_energy": "S 80%, Ni 18%"}, {"frequency_cm-1": 177, "symmetry": "B", "relative_intensity": null, "raman_active": false, "kinetic_energy": "S 88%"}, {"frequency_cm-1": 188, "symmetry": "A (∥ c)", "relative_intensity": 5, "raman_active": true, "kinetic_energy": "S 72%, La 21%"}, {"frequency_cm-1": 190, "symmetry": "E2", "relative_intensity": null, "raman_active": true, "kinetic_energy": "S 85%"}, {"frequency_cm-1": 196, "symmetry": "E1 (⊥ c)", "relative_intensity": 88, "raman_active": true, "kinetic_energy": "S 73%, Ni 18%"}, {"frequency_cm-1": 205, "symmetry": "E1 (⊥ c)", "relative_intensity": 44, "raman_active": true, "kinetic_energy": "S 88%"}, {"frequency_cm-1": 214, "symmetry": "E2", "relative_intensity": null, "raman_active": true, "kinetic_energy": "S 97%"}, {"frequency_cm-1": 220, "symmetry": "E1 (⊥ c)", "relative_intensity": 9, "raman_active": true, "kinetic_energy": "S 86%"}, {"frequency_cm-1": 222, "symmetry": "E2", "relative_intensity": null, "raman_active": true, "kinetic_energy": "S 93%"}, {"frequency_cm-1": 225, "symmetry": "B", "relative_intensity": null, "raman_active": false, "kinetic_energy": "S 83%"}, {"frequency_cm-1": 227, "symmetry": "A (∥ c)", "relative_intensity": 22, "raman_active": true, "kinetic_energy": "S 83%"}, {"frequency_cm-1": 233, "symmetry": "A (∥ c)", "relative_intensity": 11, "raman_active": true, "kinetic_energy": "S 87%"}, {"frequency_cm-1": 246, "symmetry": "E2", "relative_intensity": null, "raman_active": true, "kinetic_energy": "S 91%"}, {"frequency_cm-1": 247, "symmetry": "B", "relative_intensity": null, "raman_active": false, "kinetic_energy": "S 88%"}, {"frequency_cm-1": 256, "symmetry": "E1 (⊥ c)", "relative_intensity": 100, "raman_active": true, "kinetic_energy": "S 89%"}, {"frequency_cm-1": 257, "symmetry": "B", "relative_intensity": null, "raman_active": false, "kinetic_energy": "S 96%"}, {"frequency_cm-1": 265, "symmetry": "A (∥ c)", "relative_intensity": 9, "raman_active": true, "kinetic_energy": "S 96%"}, {"frequency_cm-1": 271, "symmetry": "B", "relative_intensity": null, "raman_active": false, "kinetic_energy": "S 95%"}, {"frequency_cm-1": 288, "symmetry": "E2", "relative_intensity": null, "raman_active": true, "kinetic_energy": "S 97%"}, {"frequency_cm-1": 292, "symmetry": "E1 (⊥ c)", "relative_intensity": 10, "raman_active": true, "kinetic_energy": "S 93%"}, {"frequency_cm-1": 334, "symmetry": "E1 (⊥ c)", "relative_intensity": 36, "raman_active": true, "kinetic_energy": "S 76%, Ga 23%", "motion": "stretches Ga–S"}, {"frequency_cm-1": 342, "symmetry": "A (∥ c)", "relative_intensity": 0, "raman_active": true, "kinetic_energy": "S 98%", "motion": "stretches Ga–S"}, {"frequency_cm-1": 343, "symmetry": "B", "relative_intensity": null, "raman_active": false, "kinetic_energy": "S 97%", "motion": "stretches Ga–S"}, {"frequency_cm-1": 346, "symmetry": "E2", "relative_intensity": null, "raman_active": true, "kinetic_energy": "S 72%, Ga 27%", "motion": "stretches Ga–S"}, {"frequency_cm-1": 375, "symmetry": "A (∥ c)", "relative_intensity": 24, "raman_active": true, "kinetic_energy": "S 78%, Ga 22%", "motion": "stretches Ga–S"}, {"frequency_cm-1": 376, "symmetry": "B", "relative_intensity": null, "raman_active": false, "kinetic_energy": "S 76%, Ga 23%", "motion": "stretches Ga–S"}]}, "ground_state": {"method": "r²SCAN", "program": "dft", "energy_above_hull_meV_per_atom": 0, "magnetic_order": "antiferromagnetic"}, "notes_on_the_results": {"notes": ["The second strongest line, at 196 cm⁻¹, is 88% as strong as the strongest, so a small error could make them change places.", "The Born charges, as means over directions and each element's atoms, are 4.30 for La, 1.48 for Ni, 2.62 for Ga and −2.43 for S. A line's dipole needn't follow from the mean Born charges, since their principal values run from 3.36 to 5.54 for La, from 1.05 to 2.35 for Ni and from −3.09 to −1.84 for S.", "The remaining notes are on the crystal's structure and ground state.", "Without a U, the gap in r²SCAN of a compound with moments on an open d shell can be several times too narrow."]}, "run_times": {"this_property": ["r²SCAN finite-difference Γ-point phonons with their ground state (24 atoms, 45 k-points, spin-polarised): 30 min on 16 vCPUs (Intel Xeon).", "r²SCAN single point with Berry-phase polarisation, 25 runs (24 atoms, 45 k-points, spin-polarised): 16 s to 2.7 min each on 16 vCPUs, summing to 33 min.", "HSE06 single point (24 atoms, 12 k-points, spin-polarised): 93 s on 16 vCPUs (Intel Xeon).", "HSE06 DFPT permittivity and Born charges with their ground state (24 atoms, 12 k-points, further k-points of its own for the field's response, spin-polarised): 21 min on 32 vCPUs (Intel Xeon).", "Together these used 29 vCPU-hours."]}}